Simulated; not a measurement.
{"formula": "AgPd2F5", "space_group": "C2/m", "property": "electric field gradients and quadrupole couplings", "method": {"name": "r²SCAN", "program": "dft", "known_error": "In our tests on 74 crystals, none a known magnet or with a U, 83 quadrupole couplings lay typically 10% from the measured ones, but small ones can be far off, and in four salts with nearly degenerate d orbitals Fe's Mössbauer splittings were mostly 1.6 to 3 times too large."}, "notes": ["The gradients are for atoms at rest. Vzz is the tensor's principal value of largest size. A site's number counts its element's sites in the structure's order.", "The gradients are those of the magnetic state, whose order, uneven filling of the orbitals or slight distortion can give a site a gradient or an asymmetry that the structure's symmetry forbids. Where it makes a site's atoms differ, the largest is given.", "The remaining notes are on the crystal's structure and ground state.", "r²SCAN can choose the wrong magnetic order, or give one to a crystal that really has none."], "caution": "Some of these results are doubtful; see the notes after them.", "values": {"sites": {"Ag": {"Vzz_1e21_V_per_m2": 4.21, "asymmetry": 0.71, "Vzz_axis": "at 60° to its shortest bond (to F)"}, "Pd1": {"Vzz_1e21_V_per_m2": null}, "Pd2": {"Vzz_1e21_V_per_m2": null}, "Pd3": {"Vzz_1e21_V_per_m2": null}, "F1": {"Vzz_1e21_V_per_m2": -8.43, "asymmetry": 0.06}, "F2": {"Vzz_1e21_V_per_m2": -12.1, "asymmetry": 0.98}, "F3": {"Vzz_1e21_V_per_m2": 12.7, "asymmetry": 0.84}}}, "structure": {"cell": {"a": 11.661, "b": 7.066, "c": 6.093, "beta": 114.2}, "sites": [["Ag", "4i", 0.4157, 0, 0.6427], ["Pd", "2a", 0, 0, 0], ["Pd", "2c", 0, 0, 0.5], ["Pd", "4e", 0.25, 0.25, 0], ["F", "4i", 0.3636, 0, 0.0794], ["F", "8j", 0.1232, 0.197, 0.174], ["F", "8j", 0.1259, 0.2049, 0.6239]], "relaxed_in": "r²SCAN", "starting_structure": "a calculated one, made by putting other elements into a structure from the Materials Project or the Crystallography Open Database and relaxing it with the learned potential PET-OMat"}, "ground_state": {"method": "r²SCAN", "program": "dft", "energy_above_hull_meV_per_atom": 56, "magnetic_order": "antiferromagnetic"}, "notes_on_the_results": {"notes": ["In 10²¹ V/m², Vzz comes out as −25.9 (asymmetry 0.00) at Pd1, −29.5 (asymmetry 0.05) at Pd2 and −3.16 (asymmetry 0.07) at Pd3. That isn't given as a value, since it's what is left of large parts that cancel, on which our codes have disagreed.", "By Löwdin's projections, Ag's d orbitals hold 9.95 electrons, and dxy + dx²−y² − (dxz + dyz)/2 − dz² is +0.01, with z along the axis of Vzz. These counts move charge from anions to cations, so they compare only between sites with like neighbours, and to about 0.03 electron. A positive imbalance makes Vzz more positive, but uneven p orbitals, which aren't counted, often outweigh it.", "Where the asymmetry is near 1, Vzz's sign and axis say little.", "The remaining notes are on the crystal's structure and ground state.", "The crystal's relaxation began in space group Imma with 16 atoms in the primitive cell, and didn't keep that symmetry.", "Without a U, the gap in r²SCAN of a compound with moments on an open d shell can be several times too narrow."]}, "run_times": {"this_property": ["r²SCAN single point with electric field gradients (32 atoms, 108 k-points, spin-polarised): 30 s on 16 vCPUs (AMD EPYC).", "r²SCAN single point (32 atoms, 108 k-points, spin-polarised): 48 s on 16 vCPUs (AMD EPYC).", "Together these used 21 vCPU-minutes."]}}